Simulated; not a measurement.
{"formula": "HgNiF6", "space_group": "R-3", "property": "effective masses", "method": {"name": "r²SCAN+U without spin–orbit coupling or phonons, as the bare bands' conductivity masses, averaged over each edge's carriers at 300 K", "program": "The DFT code and BoltzTraP2 26.3.1"}, "notes": ["A carrier's mass is the harmonic mean over directions.", "The distance to the next band is the least at one k-point, among the states within 0.1 eV of the edge.", "Spin–orbit coupling on its heavy atoms can change the masses markedly.", "Coordinates of k are in the reciprocal axes of the conventional cell.", "The remaining notes are on the crystal's structure and ground state.", "In a compound of low-spin Fe, Co or Ni without moments, the gap in r²SCAN+U can be too wide as well as too narrow."], "caution": "Some of these results are doubtful; see the notes after them.", "values": {"electron_mass_mₑ": 3.3, "electron_masses_by_direction_mₑ": {"in the ab plane": 4.1, "along c": 2.4}, "electron_density_of_states_mass_mₑ": 8.8, "effective_density_of_conduction_states_at_300_K_per_cm3": 6.5e+20, "conduction_bottom_at": "zone-boundary point k = (0, 0.5, 1)", "distance_to_the_next_conduction_band_eV": 0.3, "hole_mass_mₑ": 5.2, "hole_masses_by_direction_mₑ": {"in the ab plane": 4.5, "along c": 7.5}, "hole_density_of_states_mass_mₑ": 10, "effective_density_of_valence_states_at_300_K_per_cm3": 8.5e+20, "valence_top_at": "zone-boundary point k = (0, 0.5, 1)", "distance_to_the_next_valence_band_eV": 0.0}, "structure": {"cell": {"a": 4.999, "c": 13.951}, "sites": [["Hg", "3a", 0, 0, 0], ["Ni", "3b", 0, 0, 0.5], ["F", "18f", 0.0302, 0.3042, 0.4262]], "relaxed_in": "r²SCAN+U (U = 2.4 eV on Ni)", "starting_structure": "a calculated one, made by putting other elements into a structure from the Materials Project or the Crystallography Open Database and relaxing it with the learned potential PET-OMat"}, "ground_state": {"method": "r²SCAN+U", "program": "dft", "energy_above_hull_meV_per_atom": 0, "magnetic_order": "none"}, "notes_on_the_results": {"notes": ["With spin–orbit coupling the valence top is at Γ, so the holes' masses may differ from these.", "The gap of these bands, 1.94 eV, is well under HSE06's with spin–orbit coupling, 3.30, but HSE06 can overstate the gaps of such compounds, so either may be the nearer."], "on_the_method": {"known_error": "We have no test on bands as narrow as its electrons' and holes', whose masses depend strongly on the functional and the U, and whose real carriers often hop as small polarons."}}, "run_times": {"this_property": ["r²SCAN+U single point with band energies (8 atoms, 432 k-points, bands at 114 k-points): 18 s on 4 vCPUs (Intel Xeon).", "r²SCAN+U single point with band energies, 3 runs (8 atoms, 432 k-points): from 8 s (bands at 272 k-points) to 12 s (bands at 320 k-points) on 16 vCPUs (Intel Xeon), summing to 30 s.", "BoltzTraP2, band interpolation and Boltzmann transport (8 atoms, 5 bands, 362 irreducible k-points): 9 s on 4 vCPUs (AMD EPYC).", "Together these used 9.8 vCPU-minutes."]}}